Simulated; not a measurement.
{"formula": "Nb3VSn2C2", "space_group": "P3m1", "property": "plasma frequency and Fermi velocity", "method": {"name": "r²SCAN", "program": "The DFT code and BoltzTraP2 26.3.1", "known_error": "In our tests on 28 metals, its plasma frequencies missed the measured ones by 13% in the median and were mostly too high, most of all in the magnets Fe and FeSn, at 1.7 and 2.6 times the measured."}, "notes": ["BoltzTraP2 interpolated the bands from 198 irreducible k-points. The sums over the Fermi surface are at 300 K, without spin–orbit coupling. The plasma frequency is Drude's, unscreened. All electrons are taken to have one mean free path λ, which isn't calculated. Correlations that make electrons heavier are left out.", "The remaining notes are on the crystal's structure and ground state.", "r²SCAN puts grey tin, the reference for Sn, about 0.1 eV per atom too far below white tin, the metal (against the real difference in Mehl et al., arXiv:2010.07168). So a metal's formation energy can be about 0.1 eV too high for each Sn atom, as our fit to measured intermetallics also finds, with a wide scatter. That changes its energy above the hull only where elemental Sn is a competing phase."], "values": {"plasma_frequency_eV": 5.03, "rms_fermi_velocity_1e5_m_per_s": 5.31, "resistivity_times_mean_free_path_1e-16_ohm_m2": 11.4, "lowest_plasma_frequency_eV": 3.46, "highest_plasma_frequency_eV": 5.66, "resistivity_times_mean_free_path_along_best_axis_1e-16_ohm_m2": 9.24, "resistivity_times_mean_free_path_along_worst_axis_1e-16_ohm_m2": 21.6}, "structure": {"cell": {"a": 3.234, "c": 13.538}, "sites": [["Nb", "1a", 0, 0, 0], ["Nb", "1a", 0, 0, 0.344], ["Nb", "1b", "1/3", "2/3", 0.514], ["V", "1b", "1/3", "2/3", 0.8476], ["Sn", "1a", 0, 0, 0.6866], ["Sn", "1b", "1/3", "2/3", 0.1725], ["C", "1c", "2/3", "1/3", 0.4291], ["C", "1c", "2/3", "1/3", 0.9149]], "relaxed_in": "r²SCAN", "starting_structure": "a calculated one from the Open Quantum Materials Database"}, "ground_state": {"method": "r²SCAN", "program": "dft", "energy_above_hull_meV_per_atom": 22, "magnetic_order": "none"}, "notes_on_the_results": {"notes": ["The plasma frequency is 5.66 eV in the ab plane and 3.46 along c, with a root mean square of 5.03. On their own k-mesh, these sums have 0.53 states per eV and atom at the Fermi level.", "The resistivity times λ is 9.24 × 10⁻¹⁶ Ω m² in the ab plane and 21.6 along c, with a harmonic mean of 11.4."]}, "run_times": {"this_property": ["r²SCAN single point with band energies (8 atoms, 432 k-points, bands at 88 k-points): 22 s on 4 vCPUs (AMD EPYC).", "r²SCAN single point with band energies, 2 runs (8 atoms, 432 k-points): 9 s (bands at 198 k-points) and 22 s (bands at 320 k-points) on 16 vCPUs (AMD EPYC).", "BoltzTraP2, band interpolation and Boltzmann transport, 2 runs (8 atoms, 5 bands): 6 s (198 irreducible k-points) and 7 s (88 irreducible k-points) on 4 vCPUs (AMD EPYC).", "Together these used 11 vCPU-minutes."]}}